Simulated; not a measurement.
{"formula": "Be4Si2O7(OH)2", "space_group": "Cmc2_1", "property": "relaxed structure and ground state", "method": {"name": "B3LYP", "program": "dft", "in_general": "The crystal is relaxed with density functional theory in a plane-wave PAW code, using B3LYP, a hybrid functional that was fitted to molecules, with a fifth of exact exchange, with spin. DFT starts from a learned potential's guess (PET-MAD or PET-OMat) where that lies near the starting structure, and from the starting structure too where the guess goes far. A few collinear magnetic orders are tried wherever a moment survives, and the relaxation keeps the starting symmetry unless such an order lowers it. All this is at 0 K, for perfectly ordered crystals, without zero-point energy, spin–orbit coupling, a Hubbard U or long-range dispersion forces. Here r²SCAN relaxes each crystal first and searches its magnetic orders. B3LYP then relaxes it again on a coarser k-mesh, and its energy is corrected to the usual mesh by the change that r²SCAN shows between the two. In HSE06, where we tested it, that leaves an error of about 2 meV per atom in an insulator, and up to 20 in a metal. Where both functionals give a crystal no moments and a gap of over 0.15 eV, and r²SCAN shows that the coarser mesh displaces its structure, that is corrected in the same way."}, "values": {"volume_Å3_per_atom": 9.18, "density_g_per_cm3": 2.54, "formation_energy_eV_per_atom": -2.723, "band_gap_eV": 7.93, "least_direct_gap_eV": 8.06, "magnetic_order": "none"}, "structure": {"cell": {"a": 8.767, "b": 15.456, "c": 4.605}, "sites": [["Be", "8b", 0.1742, 0.0514, 0], ["Be", "8b", 0.1757, 0.2809, 0.4947], ["H", "4a", 0, 0.13, 0.809], ["H", "4a", 0, 0.2033, 0.2948], ["Si", "8b", 0.1764, 0.3848, 0.9963], ["O", "4a", 0, 0.0836, 0.9482], ["O", "4a", 0, 0.249, 0.4369], ["O", "4a", 0, 0.4107, 0.9436], ["O", "8b", 0.2122, 0.2918, 0.8413], ["O", "8b", 0.2145, 0.0422, 0.3467], ["O", "8b", 0.2155, 0.3749, 0.3406]], "relaxed_in": "B3LYP", "starting_structure": "a measured one from the Crystallography Open Database", "before_relaxation": {"space_group": "Cmc2_1", "cell": {"a": 8.713, "b": 15.268, "c": 4.568}, "sites": [["Be", "8b", 0.1726, 0.0525, 0], ["Be", "8b", 0.1736, 0.2798, 0.4947], ["H", "4a", 0, 0.1325, 0.7968], ["H", "4a", 0, 0.2006, 0.2641], ["Si", "8b", 0.1749, 0.3859, 0.9978], ["O", "4a", 0, 0.0876, 0.9416], ["O", "4a", 0, 0.2447, 0.4315], ["O", "4a", 0, 0.4153, 0.9354], ["O", "8b", 0.2062, 0.2909, 0.845], ["O", "8b", 0.2095, 0.043, 0.3503], ["O", "8b", 0.2101, 0.3757, 0.3438]]}}, "measured": ["Measured at an unlisted temperature: a = 8.713 Å, b = 15.268 Å and c = 4.568 Å (Downs and Ross, American Mineralogist 72, 979, 1987; COD 9001104). The relaxed volume is 2.7% larger. In the measured cell, the relaxed fractional coordinates put every atom but H within 0.08 Å of its measured place, and every H within 0.15 Å. A measured place of H is often rough, above all where it was found with X-rays, which hardly see H and put it too near the atom that it is bonded to."], "notes_on_the_results": {"notes": ["Relaxed Be₄Si₂O₇(OH)₂: space group Cmc2_1, 34 atoms in the primitive cell, 9.18 Å³ per atom, 2.54 g/cm³", "Neighbours: Be1 and Be2 have 4 O at 1.62 to 1.66 Å [BeO₄ tetrahedron, angles 106 to 114°]. H1 has 1 O at 0.96 Å, and faces 1 O at 2.51 Å (O–H···O 179°). H2 has 1 O at 0.96 Å, and faces 1 O at 2.44 Å (O–H···O 178°). Si has 4 O (1 at 1.62, 2 at 1.63 and 1 at 1.64 Å) [SiO₄ tetrahedron]. O1 and O2 have 1 H at 0.96 Å and 2 Be at 1.62 to 1.64 Å (Be–O–Be 140°). O3 has 2 Si at 1.62 Å (146° apart). O4, O5 and O6 have 1 Si at 1.63 to 1.64 Å and 2 Be at 1.64 to 1.66 Å. The shortest Be–Be distance is 2.80 Å, Be–Si 2.80 Å and Si–Si 3.09 Å.", "Formation energy: −2.723 eV per atom, from hcp Be (space group P6_3/mmc), H₂ molecules, Si (space group Fd-3m) and O₂ molecules.", "Magnetism: no moments.", "r²SCAN had relaxed the crystal to 8.89 Å³ per atom.", "Band gap (B3LYP): 7.93 eV, indirect, from a point near k = (0.51, 0.18, 0.38) to Γ. The least direct gap is 8.06 eV, at Γ. On this structure r²SCAN's gap is 6.40 eV, and its least direct gap is 6.54 eV. Here k is in the reciprocal axes of the conventional cell."]}, "run_times": {"this_calculation": ["The learned potential PET-MAD, first guess at the structure, which DFT may not use (34 atoms): 13 s on 4 vCPUs (AMD EPYC).", "r²SCAN single point, 2 runs (34 atoms): 6 s (12 k-points) and 18 s (32 k-points, spin-polarised) on 4 vCPUs (AMD EPYC).", "r²SCAN single point, 2 runs (34 atoms, 120 k-points): 9 to 11 s each on 16 vCPUs (AMD EPYC).", "r²SCAN relaxation (34 atoms, 32 k-points, 4 steps): 10 s on 16 vCPUs (AMD EPYC).", "B3LYP relaxation (34 atoms, 12 k-points, 7 steps): 46 s on 16 vCPUs (Intel Xeon).", "r²SCAN single point with band energies, 2 runs (34 atoms, 32 k-points): 7 s (bands at 19 k-points) and 10 s (bands at 58 k-points) on 16 vCPUs (AMD EPYC).", "B3LYP single point with band energies (34 atoms, 32 k-points, bands at 1 k-point): 35 s on 16 vCPUs (AMD EPYC).", "Together these used 37 vCPU-minutes."]}}